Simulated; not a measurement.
{"formula": "YIr3B2", "space_group": "P6/mmm", "property": "electron–phonon coupling and superconductivity", "method": {"name": "Harmonic phonons and their coupling to the electrons by linear response in PBEsol, with spin–orbit coupling, and then the isotropic Eliashberg equations, with an assumed μ* of 0.13, the conventional value (arXiv:cond-mat/9604124), which we take at the phonons' root mean square energy", "program": "dft", "known_error": "In our tests on 11 heavy superconductors it gave 0.4 to 3.4 times the measured transition temperatures, and typically 0.8 times."}, "notes": ["The mesh of phonons stands for a supercell 12 Å wide. The electrons' smearing of 0.4 eV, with which the phonons were calculated, can hide a weak charge-density wave. For the sums over the Fermi surface, the phonons and their coupling were interpolated onto a much denser mesh.", "Our own script gets the gap at 0 K, which is Δ and not 2Δ, from the isotropic transition by Mitrović's fit, the coherence length from that gap, and the penetration depth from λ and the plasma energy, as means over directions for a crystal without defects.", "It's in PBEsol since we don't run r²SCAN's linear response with spin–orbit coupling."], "caution": "Some of these results are doubtful; see the notes after them.", "structure": {"cell": {"a": 5.444, "c": 3.125}, "sites": [["Y", "1a", 0, 0, 0], ["Ir", "3g", 0.5, 0, 0.5], ["B", "2c", "1/3", "2/3", 0]], "relaxed_in": "r²SCAN", "starting_structure": "a measured one from the Crystallography Open Database"}, "values": {"electron_phonon_coupling_lambda": 0.83, "lambda_by_the_element_that_moves": {"Y": 0.08, "Ir": 0.65, "B": 0.11}, "three_lowest_branches_share_of_lambda_percent": 62, "most_strongly_coupled_share_of_the_zone_that_gives_half_of_lambda_percent": 29, "superconducting_temperature_K": 4.5, "superconducting_temperature_at_other_mu_star_K": {"0.10": 5.6, "0.16": 3.5}, "superconducting_temperature_anisotropic_K": 5.3, "superconducting_temperature_by_mcmillans_formula_K": 5.1, "superconducting_temperature_by_allen_and_dynes_formula_K": 5.3, "superconducting_gap_meV": 0.71, "gap_spread_percent": 84, "london_penetration_depth_nm": 65, "coherence_length_nm": 83, "sommerfeld_coefficient_with_phonon_enhancement_mJ_per_K2_per_mol_of_formula_units": 8.4, "states_of_both_spins_at_fermi_level_per_eV_per_atom": 0.32, "plasma_energy_eV": 4.1, "root_mean_square_fermi_speed_1e6_m_per_s": 0.51, "coupling_weighted_logarithmic_mean_phonon_energy_meV": 10, "coupling_weighted_root_mean_square_phonon_energy_meV": 22, "lambda_times_mean_square_phonon_energy_meV2": 390, "phonon_energy_below_which_half_of_lambda_lies_meV": 7.8, "highest_phonon_energy_meV": 90}, "ground_state": {"method": "r²SCAN", "program": "dft", "energy_above_hull_meV_per_atom": 13, "magnetic_order": "none"}, "notes_on_the_results": {"notes": ["The values aren't for the structure given, but for the one to which it relaxes again in PBEsol without spin–orbit coupling, where its volume is 1.3% smaller.", "The anisotropic transition temperature is from equations that let the gap vary over the Fermi surface, and follow the density of states away from the Fermi level. At a quarter of that temperature, the middle 90% of the states at the Fermi level have gaps of 0.50 to 1.15 meV, a spread of 84% of their mean.", "With an eighth of the points on the mesh for the Fermi surface, λ comes out 1% higher, and the transition 0.1 K higher. The full mesh's density of states is within 3% of the converged one. The phonons' own mesh wasn't refined. At q = (0.5, 0, 0) and q = (0.5, 0, 0.5) in the reciprocal axes of the cell that is given, where a distortion would double the primitive cell, the phonons are merely interpolated, so an instability there could be missed.", "The remaining notes are on the crystal's structure and ground state.", "The crystal's relaxation began in space group C2/m with 6 atoms in the primitive cell, and ended within 0.03 Å of the higher symmetry of space group P6/mmm."]}, "run_times": {"this_property": ["PBEsol single point, 2 runs (6 atoms): 4 s (200 k-points) and 8 s (1,296 k-points) on 4 vCPUs (Intel Xeon).", "PBEsol relaxation (6 atoms, 588 k-points, 5 steps): 8 s on 4 vCPUs (Intel Xeon).", "PBEsol+SOC DFPT electron–phonon coupling with its ground state, Boltzmann resistivity and Eliashberg equations (6 atoms, 972 k-points, 36-point q-mesh, 18,432-point fine k- and q-mesh): 17 min on 60 vCPUs (Intel Xeon).", "Together these used 17 vCPU-hours."]}}